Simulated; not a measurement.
{"material": "amorphous SiO₂/largely crystalline HfO₂ with an oxide layer of 50% Gd and 50% Sm, at 3.6×10¹⁴ cations/cm²", "family": "thinner and thicker dipole layers between amorphous silica and largely crystalline hafnia", "design": {"dopant": "Sm", "codopant": "Gd", "share": 50, "cations": 4}, "added_cations_1e14_per_cm2": {"Gd": 1.81, "Sm": 1.81}, "method": "Learned potentials made this structure. NEP89 quenched the two films, and PET-MAD relaxed them, and then, with every mass set to 25 u, melted the middle of the stack at 5000 K, held it at 3200 K for 4.5 ps, cooled it to 1400 K in 9 ps and then to 100 K, and relaxed it. r²SCAN in VASP at 420 eV (PAW, Γ point, dipole correction) then relaxed it for up to 12 steps, towards 0.12 eV/Å. Atoms tagged 0 stayed where the potentials put them, and those tagged 2 moved as one body. A threshold shift is the vacuum step of a blank, which is the same stack with a layer of HfO₂, less this stack's. The learned potential is poor for open 4f shells, so it melted Y in place of Gd, and only the DFT relaxation tells the two apart. There Gd is trivalent, with its 4f electrons held in the core, so their levels are left out of the gap. The learned potential is poor for open 4f shells, so it melted Y in place of Sm, and only the DFT relaxation tells the two apart. There Sm is trivalent, with its 4f electrons held in the core, so their levels are left out of the gap. Our DFT code has no PAW file of Eu, Gd or Yb with 4f in the core, so VASP calculated these cells. The undoped ones are our DFT code's. The blank's layer has as many cations as this one. What HSE06 adds to the blank is taken from a blank with eight. No cell was tested for whether bonds still join the silica to the hafnia.", "check_against_measurements": "At this dose the method failed its check. With La, Al and Y, mean shifts from the blank were 0.165 V off, where predicting no shift gives 0.166, though the three came out in the measured order. From the stack with no layer, which wasn't the check's zero, they were 0.05 V off. The measured values were interpolated or scaled from other doses, and the other elements and quantities are unchecked at this one. Measured with Gd alone, in other stacks: about −0.35 V from a cap of unknown dose, though +0.11 V without the gate's silicon overlayer (Caraveo-Frescas et al., Applied Physics Letters, 2012). No measured shift was compared for Sm.", "limits": "There is no silicon channel, gate metal or fixed charge, and the layer was put at the interface by hand. The potentials have no explicit long-range electrostatics. PET-MAD's energies favour large dipoles more than r²SCAN's do, so it probably exaggerates differences between layers. The slab's free faces can set its gap. The melt's height is fixed by an assumed volume for each oxide, which the added thickness mostly repeats.", "note": "This is one small glass. Its step scatters from glass to glass by 0.6 to 1.2 V, depending on the layer, so only the mean of many is a prediction. A state's shares are of its weight inside VASP's PAW spheres, and another division would give other shares.", "caution": "Some of these results are doubtful; see the notes after them.", "zero_of_the_shifts": "The blank only adds HfO₂ to HfO₂, which should shift nothing, yet its vacuum step lies 0.21 ± 0.05 V from that of the stack with no layer, for an unknown cause. So the zero of these shifts is unsure by about that much, and those from the blank were mostly more negative than the measured ones.", "threshold_shift_of_all_cells_V": {"mean": -0.301, "standard_error": 0.076, "cells": 128, "mean_from_the_stack_with_no_layer": -0.088}, "r2SCAN": {"vacuum_step_hafnia_less_silica_eV": -1.493, "slab_gap_eV": 4.331, "highest_filled_state_shares": {"Si": 0.01, "O": 0.96, "Hf": 0.0, "Sm": 0.03, "Gd": 0.0}, "lowest_empty_state_shares": {"Si": 0.0, "O": 0.12, "Hf": 0.87, "Sm": 0.0, "Gd": 0.01}, "threshold_shift_V": 0.155, "largest_force_left_eV_per_angstrom": 0.89, "dopants": {"Gd": {"effective_coordination_number": 5.52, "oxygen_bond_angstrom": 2.309, "share_of_its_oxygens_on_Si": 0.0, "share_of_its_oxygens_on_Hf": 1.0}, "Sm": {"effective_coordination_number": 4.27, "oxygen_bond_angstrom": 2.287, "share_of_its_oxygens_on_Si": 0.82, "share_of_its_oxygens_on_Hf": 0.73}}, "Si_O_Si_bridges": 41, "oxygens_on_one_Si": 14, "O_O_bonds": 0}, "structure_from_the_learned_potentials": {"cell_angstrom": [10.5, 10.5, 28.0], "elements": "Si O O O O Si Si O O O Si O Si O O Si Si O Si Si O O O O O O O Si O O Si O O O O O O O Si O Si Si O O Si O Si O O O O Si O O O O Si O O O Si O O Si O O Si O O Si Si Si O O O O Hf O O Hf Hf O O O O O Hf O O O O O Hf O O O Hf O O O O O O Hf O O Hf Hf Hf O O O O O Hf O O Hf Hf Hf O O Hf O O Hf O O O O Hf Hf O O Hf O Hf O Hf Hf O Hf Hf O O Sm O Gd O O Sm O O Gd", "tags": "1111101001001000110101010100110100111100100110101001001000011110010110111121112112111211121211222122111121221212211111122222212121221122221222221111111111", "positions_angstrom": [[7.485, 5.193, 11.068], [6.494, 6.489, 10.997], [2.161, 8.491, 11.314], [0.455, 4.141, 15.304], [8.715, 5.228, 14.289], [1.683, 9.349, 5.966], [9.11, 6.928, 9.657], [3.358, 4.165, 8.561], [4.925, 0.256, 5.723], [8.305, 8.238, 10.25], [9.61, 0.079, 6.15], [5.833, 0.377, 8.19], [3.277, 2.072, 11.484], [0.012, 7.313, 8.842], [5.95, 8.423, 5.394], [5.747, 9.278, 8.46], [8.009, 2.55, 10.006], [2.237, 3.252, 11.87], [7.364, 8.308, 6.238], [6.214, 2.685, 12.121], [2.105, 6.207, 7.809], [0.128, 4.396, 12.69], [8.967, 1.576, 5.972], [9.208, 2.126, 10.966], [4.511, 8.769, 7.515], [5.688, 8.831, 9.996], [7.072, 8.589, 7.821], [4.584, 9.181, 5.92], [8.1, 0.886, 16.809], [2.704, 0.608, 11.863], [1.116, 0.447, 8.271], [4.611, 2.532, 12.286], [8.209, 4.13, 6.662], [3.106, 8.949, 5.242], [6.579, 7.842, 15.319], [2.165, 6.002, 12.422], [6.66, 1.92, 10.753], [6.666, 8.807, 12.391], [8.014, 2.541, 6.894], [8.266, 6.064, 8.562], [9.835, 4.07, 14.097], [0.682, 6.831, 7.437], [0.907, 7.991, 6.359], [0.261, 10.139, 12.135], [6.808, 8.101, 10.955], [1.533, 2.036, 8.256], [10.144, 9.094, 15.529], [8.243, 2.182, 8.466], [1.42, 5.015, 10.154], [2.145, 10.183, 7.278], [6.48, 2.259, 6.486], [1.586, 10.035, 11.289], [10.131, 0.107, 7.707], [10.202, 5.732, 6.781], [6.788, 4.24, 12.234], [7.892, 6.78, 6.069], [8.597, 5.654, 7.013], [3.987, 2.076, 7.296], [8.492, 9.428, 5.83], [9.002, 5.909, 10.976], [1.417, 4.633, 11.749], [3.516, 6.479, 10.166], [7.559, 4.112, 9.881], [5.31, 1.259, 6.927], [0.48, 10.253, 5.272], [3.589, 2.008, 9.906], [3.064, 2.584, 8.494], [1.316, 10.371, 9.737], [4.042, 7.61, 12.825], [2.675, 5.5, 9.129], [3.073, 7.191, 11.586], [1.857, 4.005, 16.109], [7.612, 7.797, 17.81], [5.94, 5.725, 16.716], [2.113, 9.21, 20.944], [4.119, 0.041, 14.24], [5.406, 8.982, 14.016], [3.79, 0.104, 19.119], [9.111, 9.21, 20.942], [9.112, 6.833, 18.71], [1.994, 6.0, 18.509], [3.863, 8.884, 22.756], [9.181, 5.627, 17.13], [1.878, 3.49, 17.651], [2.867, 3.081, 15.226], [2.109, 1.238, 20.742], [3.744, 1.328, 15.595], [10.05, 2.405, 18.276], [0.463, 7.646, 18.482], [5.612, 3.958, 20.942], [7.576, 5.203, 19.125], [9.113, 3.962, 20.946], [1.538, 9.207, 17.751], [4.091, 8.083, 15.447], [3.862, 1.191, 22.696], [0.361, 6.443, 22.707], [3.864, 10.323, 21.226], [9.079, 7.876, 15.528], [7.362, 6.442, 22.702], [2.113, 3.962, 20.941], [1.208, 8.638, 15.675], [7.434, 10.439, 19.167], [4.22, 2.491, 18.552], [5.703, 0.936, 18.523], [0.365, 3.632, 22.755], [5.756, 9.78, 17.276], [5.612, 7.738, 22.332], [0.361, 10.325, 21.227], [8.683, 3.8, 18.087], [7.361, 3.632, 22.757], [2.392, 0.604, 16.965], [0.361, 8.886, 22.755], [9.11, 1.238, 20.745], [7.088, 2.597, 18.67], [7.766, 6.132, 15.778], [2.938, 7.814, 18.022], [3.785, 5.3, 19.057], [9.232, 0.676, 18.535], [7.591, 9.386, 16.36], [9.111, 7.738, 22.333], [9.113, 6.489, 20.748], [3.864, 6.442, 22.704], [5.612, 2.486, 22.332], [5.61, 1.237, 20.746], [0.362, 1.192, 22.698], [2.412, 1.744, 18.708], [7.36, 8.883, 22.756], [9.606, 10.236, 14.6], [5.61, 6.485, 20.749], [0.661, 0.036, 19.094], [9.112, 2.487, 22.331], [2.111, 7.739, 22.336], [2.295, 5.608, 16.344], [5.499, 1.909, 16.331], [0.362, 5.077, 21.233], [5.613, 9.208, 20.94], [3.863, 5.076, 21.231], [7.363, 1.191, 22.703], [7.342, 1.982, 15.316], [7.363, 5.074, 21.23], [2.111, 6.489, 20.751], [2.112, 2.487, 22.328], [7.363, 10.325, 21.229], [3.862, 3.633, 22.756], [6.797, 10.353, 14.798], [2.523, 7.113, 14.639], [0.2, 5.19, 19.139], [5.102, 7.667, 17.353], [6.863, 1.9, 13.358], [9.901, 9.668, 17.116], [9.097, 0.8, 12.686], [7.696, 3.72, 16.32], [9.195, 2.57, 14.175], [5.566, 4.238, 18.258]]}, "structure_after_r2SCAN": {"cell_angstrom": [10.5, 10.5, 28.0], "elements": "Si O O O O Si Si O O O Si O Si O O Si Si O Si Si O O O O O O O Si O O Si O O O O O O O Si O Si Si O O Si O Si O O O O Si O O O O Si O O O Si O O Si O O Si O O Si Si Si O O O O Hf O O Hf Hf O O O O O Hf O O O O O Hf O O O Hf O O O O O O Hf O O Hf Hf Hf O O O O O Hf O O Hf Hf Hf O O Hf O O Hf O O O O Hf Hf O O Hf O Hf O Hf Hf O Hf Hf O O Sm O Gd O O Sm O O Gd", "tags": "1111101001001000110101010100110100111100100110101001001000011110010110111121112112111211121211222122111121221212211111122222212121221122221222221111111111", "positions_angstrom": [[7.68, 5.185, 11.102], [6.637, 6.449, 10.834], [2.534, 8.522, 11.198], [0.79, 3.593, 15.145], [9.01, 4.844, 14.218], [1.683, 9.349, 5.966], [9.144, 6.947, 9.634], [3.358, 4.165, 8.561], [4.925, 0.256, 5.723], [8.37, 8.314, 10.105], [9.61, 0.079, 6.15], [5.833, 0.377, 8.19], [3.342, 2.028, 11.418], [0.012, 7.313, 8.842], [5.95, 8.423, 5.394], [5.747, 9.278, 8.46], [8.312, 2.363, 10.078], [2.479, 3.342, 11.738], [7.364, 8.308, 6.238], [6.284, 2.756, 12.256], [2.105, 6.207, 7.809], [0.332, 4.257, 12.599], [8.967, 1.576, 5.972], [9.52, 1.556, 10.754], [4.511, 8.769, 7.515], [5.704, 8.812, 9.995], [7.072, 8.589, 7.821], [4.584, 9.181, 5.92], [8.63, 0.586, 16.655], [2.648, 0.646, 11.884], [1.116, 0.447, 8.271], [4.714, 2.411, 12.144], [8.209, 4.13, 6.662], [3.106, 8.949, 5.242], [7.272, 7.652, 14.949], [2.379, 6.006, 12.352], [7.02, 1.893, 11.065], [7.008, 8.811, 12.239], [8.014, 2.541, 6.894], [8.266, 6.064, 8.562], [10.125, 3.7, 13.968], [0.682, 6.831, 7.437], [0.907, 7.991, 6.359], [0.409, 9.697, 12.079], [6.906, 8.065, 10.816], [1.533, 2.036, 8.256], [10.713, 8.716, 15.334], [8.243, 2.182, 8.466], [1.42, 5.072, 10.132], [2.145, 10.183, 7.278], [6.48, 2.259, 6.486], [1.719, 9.937, 11.24], [10.131, 0.107, 7.707], [10.202, 5.732, 6.781], [6.784, 4.33, 12.197], [7.892, 6.78, 6.069], [8.597, 5.654, 7.013], [3.987, 2.076, 7.296], [8.492, 9.428, 5.83], [9.113, 6.067, 11.04], [1.583, 4.656, 11.695], [3.645, 6.414, 10.089], [8.172, 3.982, 10.145], [5.31, 1.259, 6.927], [0.48, 10.253, 5.272], [3.621, 1.908, 9.843], [3.064, 2.584, 8.494], [1.371, 10.336, 9.719], [4.409, 7.493, 12.68], [2.675, 5.5, 9.129], [3.329, 7.177, 11.509], [2.236, 3.576, 15.914], [8.246, 7.501, 17.51], [6.452, 5.566, 16.541], [2.724, 8.865, 20.721], [4.576, -0.188, 14.07], [5.837, 8.791, 13.92], [4.431, -0.302, 18.891], [9.723, 8.865, 20.719], [9.708, 6.534, 18.482], [2.567, 5.764, 18.352], [4.474, 8.538, 22.533], [9.738, 5.278, 16.972], [2.422, 2.894, 17.364], [3.323, 2.853, 14.929], [2.72, 0.892, 20.519], [4.298, 1.171, 15.364], [10.596, 2.071, 18.078], [1.037, 7.364, 18.276], [6.223, 3.613, 20.719], [8.149, 4.924, 18.94], [9.724, 3.616, 20.722], [2.095, 8.948, 17.49], [4.761, 7.773, 15.344], [4.473, 0.846, 22.473], [0.972, 6.098, 22.484], [4.475, 9.977, 21.003], [9.819, 7.389, 15.416], [7.974, 6.096, 22.479], [2.725, 3.616, 20.718], [1.818, 8.443, 15.402], [8.019, 10.083, 18.973], [4.8, 2.171, 18.565], [6.326, 0.63, 18.329], [0.976, 3.287, 22.532], [6.406, 9.518, 16.994], [6.223, 7.392, 22.109], [0.972, 9.979, 21.004], [9.282, 3.5, 17.99], [7.972, 3.287, 22.534], [3.083, 0.26, 16.72], [0.973, 8.54, 22.532], [9.721, 0.893, 20.522], [7.723, 2.255, 18.576], [8.283, 5.914, 15.682], [3.462, 7.506, 17.731], [4.353, 5.005, 18.823], [9.793, 0.357, 18.318], [8.199, 9.143, 16.007], [9.723, 7.393, 22.11], [9.725, 6.144, 20.525], [4.475, 6.096, 22.481], [6.223, 2.141, 22.109], [6.221, 0.892, 20.523], [0.973, 0.846, 22.476], [3.058, 1.354, 18.516], [7.972, 8.538, 22.534], [9.82, 9.74, 14.504], [6.221, 6.14, 20.526], [1.274, -0.275, 18.867], [9.724, 2.141, 22.108], [2.722, 7.394, 22.113], [2.617, 5.169, 16.253], [5.967, 1.657, 16.371], [0.974, 4.731, 21.01], [6.224, 8.863, 20.717], [4.474, 4.73, 21.008], [7.974, 0.845, 22.48], [7.807, 1.796, 15.252], [7.974, 4.728, 21.007], [2.722, 6.144, 20.528], [2.724, 2.141, 22.105], [7.975, 9.979, 21.006], [4.473, 3.287, 22.533], [7.3, 10.267, 14.518], [3.108, 6.727, 14.608], [0.807, 4.864, 18.924], [5.714, 7.468, 17.392], [6.567, 2.264, 13.758], [10.528, 9.379, 16.891], [9.044, 0.147, 12.455], [8.13, 3.448, 16.33], [9.373, 2.232, 13.908], [6.159, 3.879, 17.981]]}, "notes_on_the_results": {"known_limit": "Where our DFT code holds a lanthanide's 4f shell in the core, it uses pslibrary's PAW files with an added f projector. That projector was set by agreement with VASP, so a repeat in VASP isn't wholly independent. "}, "run_times": ["melt and quench of 2 cells with the learned potential PET-MAD, 64 runs (154 atoms): 2,703 to 4,880 s each on 4 vCPUs (AMD EPYC).", "r²SCAN relaxation in VASP, 128 runs (154 atoms): 825 to 3,685 s each on 16 vCPUs (AMD EPYC, Intel Xeon).", "HSE06 single point in VASP, 4 runs (154 atoms): 1,452 to 1,565 s each on 16 vCPUs (AMD EPYC)."]}